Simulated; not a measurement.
{"formula": "MgFeRuP2", "space_group": "I-4m2", "property": "altermagnetism and spin splitting", "method": {"name": "r²SCAN", "program": "dft", "known_error": "Its classing of a given order agreed with a second analysis for all 137 antiferromagnets in our tests, so it is as sure as the calculated order and structure."}, "notes": ["In the calculated order, spins are opposed in half of the Fe–Fe pairs at 3.92 Å and in half at 5.32 Å. The real crystal's pattern can be another.", "The remaining notes are on the crystal's structure and ground state.", "r²SCAN puts the magnetic metals Cr, Fe and Co too low in energy beside many of their compounds, so one that has been made can seem unstable, most of all where that element is among its competing phases.", "r²SCAN can give a metal moments that are too large, or that the real one lacks, and can choose the wrong order."], "values": {"is_altermagnet": false, "largest_spin_moment_within_a_sphere_μB": 1.18}, "structure": {"cell": {"a": 3.918, "c": 9.083}, "sites": [["Mg", "2a", 0, 0, 0], ["Fe", "2c", 0, 0.5, 0.25], ["Ru", "2d", 0, 0.5, 0.75], ["P", "4e", 0, 0, 0.3764]], "relaxed_in": "r²SCAN", "starting_structure": "a calculated one from the Alexandria database"}, "ground_state": {"method": "r²SCAN", "program": "dft", "energy_above_hull_meV_per_atom": 78, "magnetic_order": "antiferromagnetic"}, "notes_on_the_results": {"notes": ["It isn't an altermagnet, since a translation takes one spin's atoms to the other's, which makes the two spins' bands the same at every k-point. None of the orders that were searched is one."]}}